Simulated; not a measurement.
{"formula": "Ca2TiO4", "space_group": "Pnma", "property": "point defect", "of": {"defect": "Li on Ca's site", "site": ["Ca", "4a", 0, 0, 0]}, "method": {"name": "r²SCAN supercell at one k-point, searched from several starting structures in PBEsol, corrected for its size, and set against HSE06's band edges", "program": "VASP 6.6.1, with our DFT code for the band edges and the permittivity, and pydefect 0.10.1 for the correction", "known_error": "Twenty-four acceptors' levels were 0.26 eV from measured ones on average, and mostly too deep, and localised holes were up to 0.8 eV too deep; formation energies were 0.5 eV off for Schottky and Frenkel pairs, nearly all in halides, and a like calculation of neutral oxygen vacancies was 0.8 eV off."}, "notes": ["Only the nearest neighbours are listed, so longer bonds may be left out. In such a compound of Ti, HSE06's gap may be too wide as well as too narrow, and the levels' depths err with it. The edges' error also passes into the formation energies of charged states, and of those with a shallow or localised carrier.", "The remaining notes are on the crystal's structure and ground state.", "In a wide-gap oxide of Ti, V, Nb, Ta, Mo or W, the gap in r²SCAN is typically 0 to 15% below the measured edge of absorption, by our tests."], "caution": "Some of these results are doubtful; see the notes after them.", "structure": {"cell": {"a": 11.356, "b": 6.754, "c": 5.39}, "sites": [["Ca", "4a", 0, 0, 0], ["Ca", "4c", 0.2223, 0.25, 0.4929], ["Ti", "4c", 0.4038, 0.25, 0.9351], ["O", "4c", 0.0479, 0.25, 0.7152], ["O", "4c", 0.4071, 0.25, 0.2755], ["O", "8d", 0.1633, 0.5397, 0.2802]], "relaxed_in": "r²SCAN", "starting_structure": "a guess, made by putting other elements into another crystal's structure, and relaxing or resizing it with learned potentials"}, "values": {"host_band_gap_eV": 5.83, "stable_charges": [0, -1], "further_charges_may_be_stable": true, "transition_levels": [{"charges": "0/-1", "above_valence_band_eV": 1.45, "below_conduction_band_eV": 4.38, "kind": "hole localised at the defect"}], "formation_energy_with_fermi_level_at_valence_band_top_eV": {"+1": 2.59, "0": 2.11, "-1": 3.56}, "formation_energy_with_fermi_level_in_mid_gap_eV": 0.64, "growth_for_these_energies": {"favours_the_defect": "most", "chemical_potentials_from_elements_at_0_K_eV": {"Li": -2.65, "Ca": -5.34}, "in_equilibrium_with": ["O₂ gas at 1000 K and 1 bar", "solid Li₂TiO₃ from the Materials Project"]}, "unpaired_electrons": {"0": 1, "-1": 0}, "capture_of_a_carrier": {"charge_before": 0, "captures": "electron", "zero_phonon_line_eV": 4.38, "relaxation_energy_eV": 0.96, "mean_phonon_energy_meV": 66, "huang_rhys_factor": 14.6, "classical_barrier_to_nonradiative_capture_eV": 3.03, "emission_peak_if_radiative_eV": 3.42, "emission_width_at_300_K_eV": 0.64}}, "ground_state": {"method": "r²SCAN", "program": "our DFT code", "energy_above_hull_meV_per_atom": 0, "magnetic_order": "none"}, "notes_on_the_results": {"notes": ["Charges from +3 to −1 were calculated, in a supercell of 112 atoms whose images lie 12.7 Å apart. There, at one mean-value k-point, away from Γ, VASP relaxed 17 defect structures with PBEsol, and then, with r²SCAN, the best at each charge that the defect held. A relaxation stops, often at its first step in the second functional, once it is predicted to gain under 4 meV more in the first or 8 meV in the second, and that gain is counted. One that runs out of steps may have up to 50 meV left. The size correction (after Kumagai and Oba) uses a static permittivity of 8.2 to 8.6 by axis. Of two sites it is on the one that is lowest at a charge of −1, by 0.50 eV in PBEsol. Its other charges were started only there, and on another site its levels may differ.", "Aligned by the mean electrostatic potential, HSE06's valence-band top lies 0.69 eV below r²SCAN's, and its conduction-band bottom 0.40 eV above r²SCAN's, whose gap is 4.74 eV with the supercell's settings. Unless it is said below, a deep level stays put while those edges move, so its depth changes by that edge's shift.", "At the level (0/−1) the hole is localised on a single O (one with 2 Ca and 1 Ti neighbours). Its energy is taken from the orbital that it empties, in the distorted cell with that orbital filled, since r²SCAN would spread it out, and moves with the valence-band top from r²SCAN to HSE06. It isn't known whether the defect can turn positive, since no starting structure put a second hole into the first one's distortion.", "At a charge of −1, it has 3 O at 2.04 to 2.09 Å, where Ca had 6 O at 2.33 to 2.41 Å (of which 3 O are now 2.68 to 2.96 Å away), and lies 0.5 Å off the site. At a charge of 0 the defect has the localised hole. 71% of its orbital is on one O, with 17% on another O nearby. The first O's bond to Ti, of 1.79 Å, lengthens by 0.11 Å, and its 2 bonds to Ca, of 2.29 to 2.37 Å, lengthen by 0.13 Å. Farther out, one Li at 2.96 Å moves most, by 0.63 Å.", "At a charge of +1 it or the atoms near it can rearrange, but the best such structure that was found misses being stable by 0.48 eV where it comes nearest: it has 5 O at 1.88 to 2.49 Å, where Ca had 6 O at 2.33 to 2.41 Å (of which 1 O is now 3.57 Å away), and lies 0.6 Å off the site, and one O atom has moved 1.4 Å towards the defect's site, and two O have formed a bond of 1.52 Å.", "At a charge of 0 the defect can capture an electron from the conduction-band bottom, which frees 4.38 eV. The atoms then move, by 2.6 amu^½ Å in mass-weighted distance, and give 0.96 eV to phonons, so the emission peaks at 3.42 eV. Of that relaxation, 0.29 eV is the correction for the cell's size, mostly for the ions' polarisation beyond it. The motion and its forces are only those within the cell. By the forces that set off that motion, the phonons' mean energy is 66 meV, and so the Huang–Rhys factor is 15. That makes the band 0.59 eV wide at half its height in the cold, and 0.64 eV at 300 K. The two states' parabolas cross 3.0 eV up, which is the classical barrier to capture without light. Any error in HSE06's gap passes into these energies. Stiff modes rule the phonons' mean energy, so the Huang–Rhys factor is a lower bound. The electron is taken from its band's edge, though by this method it first traps itself in this crystal, by 0.63 eV, which would lower the zero-phonon line by as much. In our tests in GaN, this method's emission peaks were 0.15 to 0.9 eV too low.", "By this method a hole also traps itself in the perfect crystal, by 0.49 eV, so no more than the rest of its depth binds it to the defect.", "O₂ is taken as no richer than at 1000 K and 1 bar, and all else is at 0 K. With the Fermi level less than 2.27 eV below the conduction-band bottom its energy is below zero, so it would form until it had pushed the Fermi level back."]}, "run_times": {"this_property": ["Our DFT code, r²SCAN single point (28 atoms, 24 k-points): 15 s on 4 vCPUs (AMD EPYC).", "Our DFT code, HSE06 single point (28 atoms, 18 k-points): 84 s on 16 vCPUs (AMD EPYC).", "Our DFT code, r²SCAN single point with band energies (28 atoms, 64 k-points, bands at 4 k-points): 12 s on 16 vCPUs (AMD EPYC).", "Our DFT code, r²SCAN DFPT Γ-point phonons, permittivity and Born charges with their ground state (28 atoms, 24 k-points, further k-points of its own for the field's response): 58 s on 16 vCPUs (AMD EPYC).", "pydefect, finite-size charge corrections, 28 runs: 2 to 4 s each on 4 vCPUs (AMD EPYC), summing to 75 s.", "Its runs, timed or not, include those on the perfect crystal, and any on an element, but not those behind its hull of competing phases."]}}